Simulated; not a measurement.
{"formula": "Pb2Mn2O5", "space_group": "Pnma", "property": "relaxed structure and formation energy", "method": {"name": "r²SCAN+U (U = 1.7 eV on Mn)", "program": "dft", "known_error": "On oxides and halides with a U in our tests, it missed measured formation enthalpies by 0.03 eV per atom and volumes by 1% on average. Its competing phases and elements may have used any of our builds. Put on one zero, their energies agreed within 0.13 meV per atom in nine of ten, but about one magnetic run in fifty ended in another state."}, "notes": ["The values with spin–orbit coupling rest on a further run, with no atom moved and the spins started along c. All the others leave it out. In our tests on four compounds of Pb, formation energies lay 0.12 eV per atom below measured enthalpies on average without the coupling, and 0.03 below with it.", "The hull is built from a list of measured and predicted phases of these elements, in the same method. Most of those were relaxed by a learned potential and then loosely by DFT, which in a few left the potential's cell as it was.", "The energies of the metals with a U, and of O₂, F₂ and Cl₂, each have a shift that is fitted to measured formation enthalpies.", "A label such as Pb1 counts that element's sites, in the structure's order.", "The formation energy is relative to fcc Pb, Mn's fitted energy and O₂'s fitted energy.", "Our list of phases has no other structure of this formula, so none was compared.", "In our tests on oxides, the gap in r²SCAN with a U missed measured ones by 0.5 eV on average, and was about as often too wide as too narrow.", "r²SCAN+U can choose the wrong magnetic order, or give one to a crystal that really has none."], "caution": "Some of these results are doubtful; see the notes after them.", "structure": {"cell": {"a": 5.835, "b": 3.79, "c": 21.796}, "sites": [["Pb", "4c", 0.0755, 0.25, 0.0707], ["Pb", "4c", 0.1447, 0.25, 0.3111], ["Mn", "4c", 0.4305, 0.25, 0.9501], ["Mn", "4c", 0.3966, 0.25, 0.6856], ["O", "4c", 0.0603, 0.25, 0.1762], ["O", "4c", 0.1024, 0.25, 0.4715], ["O", "4c", 0.1941, 0.25, 0.8934], ["O", "4c", 0.2011, 0.25, 0.6124], ["O", "4c", 0.1555, 0.25, 0.7574]], "relaxed_in": "r²SCAN+U (U = 1.7 eV on Mn)", "before_relaxation": {"source": "a calculated one from the Materials Project", "space_group": "Pnma", "cell": {"a": 5.844, "b": 3.926, "c": 21.746}, "sites": [["Pb", "4c", 0.0558, 0.25, 0.0723], ["Pb", "4c", 0.0806, 0.25, 0.3097], ["Mn", "4c", 0.4491, 0.25, 0.9472], ["Mn", "4c", 0.4603, 0.25, 0.685], ["O", "4c", 0.0175, 0.25, 0.1811], ["O", "4c", 0.0759, 0.25, 0.4659], ["O", "4c", 0.1976, 0.25, 0.8899], ["O", "4c", 0.2262, 0.25, 0.6153], ["O", "4c", 0.2343, 0.25, 0.7575]]}}, "values": {"formation_energy_eV_per_atom": -1.664, "energy_above_hull_meV_per_atom": 50, "band_gap_eV": 0.49, "gap_is_direct": false, "least_direct_gap_eV": 0.6, "density_g_per_cm3": 8.33, "volume_Å3_per_atom": 13.39, "magnetic_order": "antiferromagnetic", "kind_of_order_is_decided_in_this_method": true, "net_moment_μB_per_formula_unit": 0.0, "formation_energy_with_spin_orbit_eV_per_atom": -1.599, "band_gap_with_spin_orbit_eV": 0.49, "dimensions_of_bonding": 3, "is_polar": false, "nearest_neighbours_Å": {"Mn–O": 1.85, "Pb–O": 2.3}, "neighbours": {"Pb1": "6 O (5 at 2.30 to 2.58 and 1 at 2.91 Å) [1 more O at 3.21 Å]", "Pb2": "8 O at 2.44 to 2.98 Å [2 more O at 3.23 Å]", "Mn1": "5 O at 1.85 to 2.08 Å [MnO₅ square pyramid]", "Mn2": "6 O (5 at 1.92 to 2.10 and 1 at 2.44 Å) [MnO₆ octahedron, uneven bonds, angles 80 to 102°]", "O1": "2 Mn at 1.92 Å (161° apart) and 3 Pb (1 at 2.30, 1 at 2.44 and 1 at 2.98 Å)", "O2": "3 Mn (2 at 1.96 and 1 at 1.98 Å) and 1 Pb at 2.91 Å", "O3": "2 Mn at 1.85 and 2.44 Å and 4 Pb (2 at 2.58 and 2 at 2.77 Å)", "O4": "2 Mn at 1.96 and 2.08 Å (166° apart) and 2 Pb at 2.47 Å", "O5": "2 Mn at 1.96 and 2.10 Å (171° apart) and 4 Pb (2 at 2.51 and 2 at 2.98 Å)"}, "shortest_distances_of_other_pairs_Å": {"Mn–Mn": 3.0, "Pb–Mn": 3.14, "Pb–Pb": 3.6}, "lowest_mixture_of_other_formulas": [{"formula": "Mn3O4", "space_group": "I4_1/amd", "share_of_atoms": 0.389, "formation_energy_eV_per_atom": -2.061}, {"formula": "PbO", "space_group": "P4/nmm", "share_of_atoms": 0.333, "formation_energy_eV_per_atom": -1.322, "structure_is_from": "the Materials Project"}, {"formula": "PbMnO3", "space_group": "R-3", "share_of_atoms": 0.278, "formation_energy_eV_per_atom": -1.699, "structure_is_from": "Alexandria"}], "energy_above_that_mixture_meV_per_atom": 50}, "notes_on_the_results": {"notes": ["DFT reaches this structure both by itself and after a learned potential has taken the relaxation's first steps. No distortion of lower symmetry was looked for, except any that an order of spins or orbitals brings, so the crystal may be unstable against one.", "The crystal's relaxation moved far from the starting structure.", "Through its 6 O, Pb1 shares faces with 1 Pb and 2 Mn, edges with 2 Pb and 2 Mn, and corners with 3 Pb (Pb–O–Pb 155 to 168°) and 3 Mn. Through its 8 O, Pb2 shares faces with 5 Pb and 4 Mn, and corners with 7 Pb and 4 Mn. Through its 5 O, Mn1 shares edges with 2 Pb and 2 Mn, and corners with 5 Pb and 4 Mn (Mn–O–Mn 150 to 177°). Through its 6 O, Mn2 shares faces with 6 Pb, and corners with 2 Pb and 6 Mn (Mn–O–Mn 161 to 177°).", "The relaxed crystal is itself among the listed phases, one from the Materials Project, and the Materials Project or the COD lists a sample in its space group.", "Occupations of the d shells' natural orbitals, out of 1 for each spin, with U = 1.7 eV on Mn: Mn1, majority 1.00 × 2, 0.99, 0.96, 0.49 and minority 0.24, 0.13, 0.10, 0.09, 0.08; Mn2, majority 1.00 × 2, 0.99, 0.95, 0.53 and minority 0.22, 0.13, 0.08 × 2, 0.07.", "The electrons with a U may settle in several states, and this is the lowest that a search found in this cell.", "The band gap is indirect, from a point near k = (0.17, 0.26, 0.5) to Γ. The least direct gap lies at Γ. Here k is in the reciprocal axes of the conventional cell.", "Spin–orbit coupling changes the gap by at most a third, and on average narrows the direct gaps by under a third of the least one, so the bands are taken not to be inverted by it. Its band edges weren't searched for again with spin–orbit coupling, so its gap with that may be too wide."]}, "run_times": {"relaxation_and_ground_state": ["The learned potential PET-OMat, first guess at the structure, which DFT may not use (36 atoms): 9 s on 4 vCPUs (Intel Xeon).", "r²SCAN+U single point, 9 runs (36 atoms, spin-polarised): from 29 s (20 k-points) to 4.0 min (128 k-points) on 4 vCPUs (Intel Xeon), summing to 14 min.", "r²SCAN+U single point, 2 runs (spin-polarised): 2.0 min (36 atoms, 128 k-points) and 2.0 min (72 atoms, 40 k-points) on 16 vCPUs.", "r²SCAN+U search for the lowest filling of the orbitals, 3 runs (36 atoms, spin-polarised, light settings): from 1.7 min (12 k-points) to 3.0 min (8 k-points) on 4 vCPUs (Intel Xeon), summing to 6.9 min.", "r²SCAN+U relaxation, 3 runs (spin-polarised): from 38 s (36 atoms, 36 k-points, 7 steps) to 2.8 min (72 atoms, 20 k-points, 8 steps) on 16 vCPUs (AMD EPYC), summing to 4.1 min.", "r²SCAN+U single point, 44 runs (spin-polarised): from 14 s (36 atoms, 48 k-points, light settings) to 48 s (72 atoms, 24 k-points, light settings) on 16 vCPUs (AMD EPYC), summing to 20 min.", "r²SCAN+U single point with band energies, 2 runs (36 atoms, 80 k-points, spin-polarised): 6 s (bands at 14 k-points) and 7 s (bands at 71 k-points) on one H100 GPU.", "r²SCAN+U single point with band energies (36 atoms, 30 k-points, bands at 15 k-points, spin-polarised): 82 s on 4 vCPUs (AMD EPYC 9R45).", "r²SCAN+U+SOC single point with band energies (36 atoms, 30 k-points, bands at 15 k-points): 15 min on 16 vCPUs (AMD EPYC).", "Together these used 13 vCPU-hours and 13 s of an H100."]}}